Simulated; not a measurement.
{"formula": "BaSrCaMoO6", "space_group": "F-43m", "property": "refractive index and optical absorption", "method": {"name": "r²SCAN by independent particles, moved to HSE06's gap, without excitons, local fields, phonons or spin–orbit coupling", "program": "dft", "known_error": "In our tests on 54 crystals with direct gaps over 1.2 eV, it missed the refractive index measured below the gap by 3% on average, while Abbe numbers were about a quarter too high, and absorption near the edge was often only half the measured."}, "notes": ["The onsets share the error of HSE06's gap. In our tests on 25 oxides of early transition metals to which it gave 2 to 4 eV, HSE06 missed the measured gap, mostly an edge of absorption, by 0.4 eV on average, and was usually too wide.", "The remaining notes are on the crystal's structure and ground state.", "The gap in r²SCAN is typically 20 to 30% too narrow, by our tests."], "values": {"refractive_index_at_long_wavelengths": 2.12, "electronic_permittivity": 4.5, "refractive_index_at_589_nm": 2.2, "abbe_number": 18, "onset_of_direct_absorption_at_1_per_μm_eV": 3.83, "onset_above_band_gap_eV": 0.39, "onset_of_direct_absorption_at_10_per_μm_eV": 4.02, "direct_absorption_at_589_nm_per_μm": 0, "efficiency_of_an_ideal_solar_cell_0.5_μm_thick_by_direct_absorption_percent": 0.4}, "structure": {"cell": {"a": 8.322}, "sites": [["Ba", "4a", 0, 0, 0], ["Sr", "4b", 0.5, 0.5, 0.5], ["Ca", "4c", 0.25, 0.25, 0.25], ["Mo", "4d", 0.75, 0.75, 0.75], ["O", "24g", 0.5201, 0.25, 0.25]], "relaxed_in": "r²SCAN", "starting_structure": "a calculated one from the Materials Project"}, "ground_state": {"method": "r²SCAN", "program": "dft", "energy_above_hull_meV_per_atom": 37, "magnetic_order": "none"}, "notes_on_the_results": {"notes": ["Every transition is moved up by 0.96 eV, which makes the least direct gap 3.50 eV, as in HSE06. The band gap in HSE06 is 3.44 eV, and without phonons nothing is absorbed between the two.", "The transition across r²SCAN's least direct gap, at X, is forbidden or nearly so: its Kane energy 2|p|²/m is under 0.01 eV. The first transition at that point whose mean Kane energy is 1 eV or more lies 0.51 eV higher.", "Direct absorption that is under 1 per μm, but can still matter in a thick piece, begins at the least direct gap of 3.50 eV.", "Up to 10 eV, the mean ε₂, smoothed, has peaks of 8.5 at 5.0 eV, 5.0 at 5.7 eV and 7.5 at 9.1 eV."]}, "run_times": {"this_property": ["HSE06 single point (10 atoms, 4×4×4 k-mesh): 7 s on 16 vCPUs (AMD EPYC).", "r²SCAN single point with independent-particle optics, 2 runs (10 atoms, 5×5×5 k-mesh): 9 s (1 k-point for the optics, 37 empty bands) and 81 s (52 empty bands) on 4 vCPUs (AMD EPYC).", "Together these used 7.9 vCPU-minutes."]}}